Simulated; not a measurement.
{"material": "amorphous SiO₂/largely crystalline HfO₂ with an oxide layer of 75% Po and 25% In", "family": "dipole layers between amorphous silica and largely crystalline hafnia", "design": {"dopant": "Po", "codopant": "In", "share": 25}, "added_cations_1e14_per_cm2": {"In": 1.81, "Po": 5.44}, "method": "Learned potentials made this structure. NEP89 quenched the two films, and PET-MAD relaxed them, and then, with every mass set to 25 u, melted the middle of the stack at 5000 K, held it at 3200 K for 4.5 ps, cooled it to 1400 K in 9 ps and then to 100 K, and relaxed it. r²SCAN at 500 eV (PAW, Γ point, dipole correction) then relaxed it for up to 12 steps, towards 0.12 eV/Å. Atoms tagged 0 stayed where the potentials put them, and those tagged 2 moved as one body. The undoped stacks' and crystalline oxides' values were calculated beforehand in the DFT code, with the same PAW files. A threshold shift is the vacuum step of a blank, which is the same stack with a layer of HfO₂, less this stack's.", "check_against_measurements": "This method missed its check: for six elements, differences between mean shifts were 0.32 V off, where 0.25 was allowed and predicting no change gives 0.44. That supports a large change's direction, and not its size. The other quantities are unchecked. No measured shift was compared for In. No measured shift was compared for Po.", "limits": "There is no silicon channel, gate metal or fixed charge, and the layer was put at the interface by hand. The potentials have no explicit long-range electrostatics. PET-MAD's energies favour large dipoles more than r²SCAN's do, so it probably exaggerates differences between layers. The slab's free faces can set its gap. The melt's height is fixed by an assumed volume for each oxide, which the added thickness mostly repeats.", "note": "This is one small glass. Its step scatters from glass to glass by 0.6 to 1.2 V, depending on the layer, so only the mean of many is a prediction. A state's shares are as the DFT code divides it among the atoms, and another division would give other shares.", "zero_of_the_shifts": "The blank only adds HfO₂ to HfO₂, which should shift nothing, yet its vacuum step lies 0.26 ± 0.05 V from that of the stack with no layer, for an unknown cause. So the zero of these shifts is unsure by about that much, and those from the blank were mostly more negative than the measured ones.", "threshold_shift_of_all_cells_V": {"mean": -0.716, "standard_error": 0.068, "cells": 125, "mean_from_the_stack_with_no_layer": -0.455}, "r2SCAN": {"vacuum_step_hafnia_less_silica_eV": -1.569, "slab_gap_eV": 2.965, "highest_filled_state_shares": {"O": 0.94, "Si": 0.01, "Hf": 0.03, "Po": 0.01, "In": 0.01}, "lowest_empty_state_shares": {"O": 0.45, "Si": 0.0, "Hf": 0.05, "Po": 0.5, "In": 0.0}, "threshold_shift_V": 0.025, "largest_force_left_eV_per_angstrom": 0.094, "dopants": {"In": {"effective_coordination_number": 5.29, "oxygen_bond_angstrom": 2.162, "share_of_its_oxygens_on_Si": 0.1, "share_of_its_oxygens_on_Hf": 0.5}, "Po": {"effective_coordination_number": 3.93, "oxygen_bond_angstrom": 2.09, "share_of_its_oxygens_on_Si": 0.57, "share_of_its_oxygens_on_Hf": 0.24}}, "Si_O_Si_bridges": 41, "oxygens_on_one_Si": 14, "O_O_bonds": 0}, "structure_from_the_learned_potentials": {"cell_angstrom": [10.5, 10.5, 30.0], "elements": "O Si Si Si O O O Si O O O O O O O Si O O Si Si O O Si O O Si O O Si O Si O Si O Si O O O Si O O O O O Si Si O O O Si O O O O Si O O Si O O O O O Si O Si O Si Si Si O O O O O Hf O Hf O O Hf Hf Hf Hf Hf O O O Hf O O O O Hf O Hf O O O O O O O O O O O O O Hf O Hf Hf O Hf Hf O O O O Hf Hf O O O Hf O O Hf O Hf Hf Hf O O O Hf O O O O Hf O O O O O Po O Po In O Po O In Po Po O O O O O O O O O Po", "tags": "11101010011010101100010010001110100001111110111101101010100001010011101011112111111121212122222122121222122212212221111121112221112222112212212111111111111111111111111", "positions_angstrom": [[1.712, 5.237, 12.909], [5.924, 9.006, 10.516], [3.101, 7.671, 10.769], [6.634, 8.382, 7.704], [3.234, 8.114, 18.96], [3.826, 2.789, 9.019], [6.776, 7.903, 11.345], [9.465, 2.589, 8.472], [0.504, 2.255, 8.008], [7.382, 4.183, 13.788], [0.278, 5.688, 10.719], [0.215, 10.23, 7.965], [5.34, 1.772, 13.5], [9.564, 5.928, 6.284], [5.999, 10.315, 11.509], [0.152, 10.073, 6.33], [0.741, 3.151, 11.504], [3.148, 5.506, 18.64], [8.408, 1.641, 6.035], [4.251, 2.934, 7.479], [5.741, 6.997, 7.706], [4.231, 1.082, 15.939], [5.97, 5.375, 7.627], [7.142, 5.053, 6.563], [7.984, 4.489, 11.217], [5.689, 0.572, 6.297], [8.088, 7.968, 7.161], [10.138, 7.206, 8.595], [0.058, 1.773, 11.061], [3.226, 7.732, 12.398], [6.475, 4.408, 10.629], [8.391, 1.663, 7.67], [4.241, 2.608, 10.563], [6.766, 9.087, 9.146], [2.854, 0.858, 6.343], [1.548, 0.157, 5.671], [4.211, 0.313, 5.627], [1.155, 0.917, 10.192], [0.152, 7.205, 10.135], [8.377, 4.151, 16.309], [5.839, 2.9, 10.704], [3.396, 3.184, 14.828], [3.37, 3.565, 11.506], [4.683, 4.481, 7.18], [8.262, 7.975, 12.057], [4.902, 0.617, 12.42], [9.801, 4.612, 13.028], [9.344, 2.171, 10.033], [3.076, 2.492, 6.418], [7.101, 4.315, 15.386], [9.5, 7.959, 11.01], [6.43, 4.784, 9.063], [1.597, 8.013, 10.223], [9.149, 4.119, 8.075], [8.28, 5.01, 12.736], [2.651, 0.53, 7.953], [5.682, 5.397, 11.597], [9.586, 7.378, 7.061], [9.504, 0.503, 5.636], [8.792, 3.213, 5.636], [6.974, 1.133, 5.446], [3.922, 1.17, 11.259], [6.045, 9.573, 6.791], [4.79, 2.298, 14.989], [5.433, 1.809, 7.334], [8.686, 4.574, 6.581], [10.15, 5.748, 18.88], [6.516, 7.177, 16.372], [0.531, 4.68, 11.989], [1.196, 0.878, 8.587], [1.69, 9.836, 16.324], [10.424, 8.464, 6.164], [8.459, 2.786, 20.832], [9.8, 9.612, 15.021], [1.447, 2.775, 20.824], [8.363, 6.815, 19.078], [10.192, 1.376, 22.738], [3.174, 4.147, 20.409], [1.501, 0.076, 20.699], [6.67, 5.592, 18.916], [4.967, 1.528, 19.256], [10.144, 4.226, 20.378], [10.232, 9.452, 20.413], [6.72, 9.518, 20.46], [6.692, 5.155, 24.127], [5.077, 7.077, 17.248], [4.943, 9.107, 24.491], [6.659, 2.806, 18.907], [4.943, 7.739, 23.021], [1.478, 5.311, 20.536], [3.187, 3.904, 22.541], [6.691, 6.622, 22.732], [10.195, 3.904, 22.544], [10.191, 5.153, 24.13], [3.189, 1.375, 22.736], [8.347, 1.519, 19.018], [4.938, 3.858, 24.492], [1.444, 9.103, 24.493], [0.008, 1.88, 14.819], [10.19, 6.623, 22.737], [3.294, 2.827, 18.91], [1.443, 3.857, 24.504], [1.44, 1.046, 24.554], [8.441, 1.05, 24.552], [4.941, 0.093, 20.736], [8.438, 6.301, 24.551], [6.698, 3.902, 22.544], [4.942, 1.048, 24.546], [4.876, 5.254, 20.651], [4.942, 2.489, 23.02], [6.699, 9.152, 22.538], [1.559, 1.546, 19.157], [1.441, 7.738, 23.018], [1.44, 6.3, 24.551], [8.442, 7.74, 23.019], [1.356, 6.81, 19.104], [3.256, 0.322, 18.847], [10.24, 8.299, 18.644], [6.608, 0.331, 18.851], [4.851, 8.031, 20.946], [10.191, 10.4, 24.124], [3.218, 9.486, 20.474], [1.378, 8.002, 20.792], [2.016, 7.155, 16.974], [3.193, 6.624, 22.736], [6.694, 10.404, 24.123], [10.194, 9.153, 22.537], [8.486, 0.08, 20.527], [6.73, 4.16, 20.404], [8.572, 8.038, 20.812], [1.441, 2.491, 23.028], [8.443, 2.493, 23.025], [3.19, 10.4, 24.123], [8.446, 3.858, 24.502], [5.95, 3.176, 15.686], [8.432, 5.313, 20.629], [3.19, 5.152, 24.128], [6.695, 1.374, 22.733], [6.185, 8.484, 15.434], [4.943, 6.3, 24.554], [8.445, 9.107, 24.494], [5.021, 6.78, 19.313], [3.191, 9.152, 22.536], [6.616, 8.084, 19.159], [4.364, 8.593, 10.217], [8.2, 6.622, 12.953], [4.229, 10.022, 13.45], [2.876, 5.224, 16.471], [7.931, 7.281, 17.11], [3.446, 8.721, 16.785], [10.07, 9.853, 17.024], [8.236, 9.316, 12.928], [2.053, 1.224, 15.241], [1.055, 4.592, 16.549], [10.032, 3.014, 16.598], [3.724, 5.298, 12.424], [8.928, 0.532, 13.949], [8.806, 1.168, 17.061], [1.442, 1.895, 17.035], [6.395, 5.79, 15.512], [4.95, 2.739, 20.899], [3.31, 6.074, 10.54], [10.098, 0.805, 12.267], [10.151, 2.929, 18.813], [3.547, 7.612, 14.967], [10.371, 0.355, 18.881], [5.009, 8.147, 13.664]]}, "structure_after_r2SCAN": {"cell_angstrom": [10.5, 10.5, 30.0], "elements": "O Si Si Si O O O Si O O O O O O O Si O O Si Si O O Si O O Si O O Si O Si O Si O Si O O O Si O O O O O Si Si O O O Si O O O O Si O O Si O O O O O Si O Si O Si Si Si O O O O O Hf O Hf O O Hf Hf Hf Hf Hf O O O Hf O O O O Hf O Hf O O O O O O O O O O O O O Hf O Hf Hf O Hf Hf O O O O Hf Hf O O O Hf O O Hf O Hf Hf Hf O O O Hf O O O O Hf O O O O O Po O Po In O Po O In Po Po O O O O O O O O O Po", "tags": "11101010011010101100010010001110100001111110111101101010100001010011101011112111111121212122222122121222122212212221111121112221112222112212212111111111111111111111111", "positions_angstrom": [[1.693, 5.263, 12.917], [5.938, 9.032, 10.514], [3.095, 7.676, 10.78], [6.634, 8.382, 7.704], [3.281, 8.328, 18.913], [3.826, 2.789, 9.019], [6.783, 7.972, 11.402], [9.465, 2.589, 8.472], [0.504, 2.255, 8.008], [7.328, 4.269, 13.774], [0.246, 5.753, 10.75], [0.215, 10.23, 7.965], [5.421, 1.755, 13.48], [9.564, 5.928, 6.284], [6.065, 10.385, 11.432], [0.152, 10.073, 6.33], [0.723, 3.219, 11.464], [3.163, 5.697, 18.596], [8.408, 1.641, 6.035], [4.251, 2.934, 7.479], [5.741, 6.997, 7.706], [4.228, 1.064, 15.865], [5.97, 5.375, 7.627], [7.142, 5.053, 6.563], [7.961, 4.563, 11.224], [5.689, 0.572, 6.297], [8.088, 7.968, 7.161], [10.138, 7.206, 8.595], [0.076, 1.818, 11.042], [3.242, 7.704, 12.405], [6.455, 4.462, 10.636], [8.391, 1.663, 7.67], [4.237, 2.613, 10.561], [6.766, 9.087, 9.146], [2.854, 0.858, 6.343], [1.548, 0.157, 5.671], [4.211, 0.313, 5.627], [1.174, 0.951, 10.192], [0.138, 7.256, 10.137], [8.306, 4.206, 16.29], [5.82, 2.954, 10.747], [3.358, 3.104, 14.684], [3.333, 3.556, 11.486], [4.683, 4.481, 7.18], [8.286, 8.06, 12.092], [4.971, 0.618, 12.388], [9.77, 4.635, 13.034], [9.338, 2.177, 10.036], [3.076, 2.492, 6.418], [7.034, 4.387, 15.371], [9.497, 8.033, 11.013], [6.43, 4.784, 9.063], [1.594, 8.042, 10.239], [9.149, 4.119, 8.075], [8.263, 5.079, 12.74], [2.651, 0.53, 7.953], [5.647, 5.466, 11.584], [9.586, 7.378, 7.061], [9.504, 0.503, 5.636], [8.792, 3.213, 5.636], [6.974, 1.133, 5.446], [3.943, 1.174, 11.271], [6.045, 9.573, 6.791], [4.778, 2.283, 14.928], [5.433, 1.809, 7.334], [8.686, 4.574, 6.581], [10.202, 5.945, 18.862], [6.54, 7.288, 16.341], [0.501, 4.729, 11.996], [1.196, 0.878, 8.587], [1.726, 9.986, 16.468], [10.424, 8.464, 6.164], [8.516, 3.006, 20.789], [10.039, 9.838, 14.966], [1.486, 2.998, 20.771], [8.409, 7.012, 19.064], [10.243, 1.613, 22.71], [3.216, 4.354, 20.385], [1.566, 0.308, 20.665], [6.711, 5.794, 18.902], [5.02, 1.74, 19.24], [10.188, 4.429, 20.344], [10.278, 9.682, 20.405], [6.767, 9.729, 20.434], [6.743, 5.392, 24.098], [5.121, 7.265, 17.236], [4.994, 9.344, 24.463], [6.708, 3.011, 18.885], [4.994, 7.976, 22.993], [1.53, 5.541, 20.526], [3.238, 4.142, 22.513], [6.742, 6.86, 22.704], [10.246, 4.141, 22.516], [10.242, 5.39, 24.101], [3.241, 1.612, 22.707], [8.389, 1.718, 18.982], [4.99, 4.095, 24.463], [1.495, 9.341, 24.464], [0.027, 2.109, 14.76], [10.242, 6.86, 22.708], [3.35, 3.035, 18.875], [1.495, 4.094, 24.475], [1.492, 1.283, 24.525], [8.492, 1.287, 24.524], [4.992, 0.323, 20.717], [8.489, 6.539, 24.522], [6.75, 4.139, 22.515], [4.994, 1.285, 24.517], [4.901, 5.481, 20.616], [4.993, 2.726, 22.992], [6.75, 9.389, 22.51], [1.614, 1.745, 19.115], [1.492, 7.975, 22.99], [1.492, 6.537, 24.522], [8.493, 7.978, 22.99], [1.386, 7.018, 19.111], [3.322, 0.514, 18.797], [10.254, 8.497, 18.632], [6.649, 0.528, 18.815], [4.907, 8.27, 20.903], [10.243, 10.638, 24.096], [3.274, 9.707, 20.446], [1.427, 8.239, 20.762], [2.029, 7.329, 16.975], [3.244, 6.861, 22.708], [6.745, 10.641, 24.094], [10.245, 9.39, 22.509], [8.531, 0.305, 20.493], [6.771, 4.371, 20.381], [8.624, 8.265, 20.787], [1.492, 2.728, 22.999], [8.495, 2.73, 22.997], [3.242, 10.637, 24.094], [8.498, 4.095, 24.474], [5.858, 3.262, 15.636], [8.477, 5.529, 20.602], [3.242, 5.39, 24.099], [6.746, 1.612, 22.705], [6.238, 8.555, 15.338], [4.994, 6.538, 24.525], [8.496, 9.344, 24.466], [5.08, 6.999, 19.287], [3.242, 9.389, 22.508], [6.679, 8.293, 19.128], [4.378, 8.593, 10.257], [8.217, 6.689, 12.97], [4.338, 9.985, 13.394], [2.825, 5.471, 16.493], [7.961, 7.406, 17.07], [3.474, 8.937, 16.78], [10.098, 9.987, 17.023], [8.271, 9.389, 12.984], [2.01, 1.359, 15.205], [1.026, 4.816, 16.495], [10.054, 3.196, 16.55], [3.682, 5.285, 12.379], [9.001, 0.633, 13.919], [8.858, 1.298, 17.023], [1.5, 2.11, 16.983], [6.348, 5.873, 15.521], [4.999, 2.972, 20.867], [3.279, 6.076, 10.516], [10.166, 0.862, 12.281], [10.189, 3.137, 18.754], [3.558, 7.722, 14.997], [10.429, 0.558, 18.858], [5.018, 8.107, 13.664]]}, "run_times": ["melt and quench of 2 cells with the learned potential PET-MAD, 64 runs (167 atoms): 2,156 to 4,934 s each on 4 vCPUs (AMD EPYC, Intel Xeon).", "r²SCAN relaxation, 125 runs (167 atoms): 555 to 2,486 s each on 16 vCPUs (AMD EPYC, Intel Xeon).", "HSE06 single point, 4 runs (167 atoms): 668 to 1,699 s each on 16 vCPUs (AMD EPYC, Intel Xeon)."]}